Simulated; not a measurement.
{"formula": "Ag2Zn(SCN)4", "space_group": "C2/c", "property": "Bader charges", "method": {"name": "r²SCAN, with Bader's analysis of the density", "program": "our DFT code", "known_error": "In our tests on over 100 crystals, our DFT code's and VASP's mean charges of an element differed by 0.01 e in the median, and by about 0.3 e at most, in perchlorates, where our DFT code's match a calculation with all the electrons."}, "notes": ["A Bader charge is not an oxidation state: in a salt it's usually smaller, and in an alloy it also counts how the atoms share the space.", "Our own script averages the atoms' charges, and gives any maximum of the density on a bond between two like atoms of a non-metal or metalloid to those atoms.", "The remaining notes are on the crystal's structure and ground state.", "r²SCAN puts Cu's and Ag's filled d levels too high, so such a compound's gap is typically 0.6 to 1.1 eV too narrow, and can close."], "values": {"mean_charges_e": {"Ag": 0.47, "Zn": 1.39, "C": 0.61, "N": -1.41, "S": 0.22}, "mean_basin_volumes_Å3": {"Ag": 23.5, "Zn": 11.2, "C": 11.0, "N": 20.4, "S": 26.5}}, "structure": {"cell": {"a": 19.701, "b": 7.784, "c": 7.963, "beta": 96.39}, "sites": [["Ag", "8f", 0.2038, 0.0964, 0.2623], ["Zn", "4e", 0, 0.6658, 0.25], ["C", "8f", 0.082, 0.0637, 0.9613], ["C", "8f", 0.1272, 0.4673, 0.1627], ["N", "8f", 0.0447, 0.8245, 0.4173], ["N", "8f", 0.0743, 0.477, 0.6869], ["S", "8f", 0.134, 0.0926, 0.5256], ["S", "8f", 0.201, 0.391, 0.1201]], "relaxed_in": "r²SCAN", "starting_structure": "a measured one from the Crystallography Open Database"}, "ground_state": {"method": "r²SCAN", "program": "our DFT code", "energy_above_hull_meV_per_atom": 253, "magnetic_order": "none"}, "notes_on_the_results": {"notes": ["The basins leave out 4% of the cell, where the density is under 0.001 electrons per bohr³."]}, "run_times": {"this_property": ["Our DFT code, r²SCAN single point with Bader charges (30 atoms, 75 k-points): 31 s on 16 vCPUs (AMD EPYC)."]}}